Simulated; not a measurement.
{"formula": "La2PdPt3Sn2", "space_group": "P3m1", "property": "Bader charges", "method": {"name": "r²SCAN, with Bader's analysis of the density", "program": "our DFT code", "known_error": "In our tests on over 100 crystals, our DFT code's and VASP's mean charges of an element differed by 0.01 e in the median, and by about 0.3 e at most, in perchlorates, where our DFT code's match a calculation with all the electrons."}, "notes": ["Sites are numbered by element in the order of the structure's list, and are given only where an element's atoms differ by 0.05 e or more.", "A Bader charge is not an oxidation state: in a salt it's usually smaller, and in an alloy it also counts how the atoms share the space.", "Our own script averages the atoms' charges, and gives any maximum of the density on a bond between two like atoms of a non-metal or metalloid to those atoms.", "Electrons between the atoms, as in an electride, count as an atom's unless the density has a maximum there.", "The values leave out spin–orbit coupling."], "structure": {"cell": {"a": 4.615, "c": 9.617}, "sites": [["La", "1a", 0, 0, 0], ["La", "1b", "1/3", "2/3", 0.4965], ["Pd", "1a", 0, 0, 0.6717], ["Pt", "1a", 0, 0, 0.3313], ["Pt", "1b", "1/3", "2/3", 0.1723], ["Pt", "1b", "1/3", "2/3", 0.8196], ["Sn", "1c", "2/3", "1/3", 0.2487], ["Sn", "1c", "2/3", "1/3", 0.7525]], "relaxed_in": "r²SCAN", "starting_structure": "a calculated one from the Open Quantum Materials Database"}, "values": {"mean_charges_e": {"La": 1.65, "Pd": -0.67, "Pt": -1.17, "Sn": 0.44}, "charges_of_unlike_sites_e": {"Pt1": -1.18, "Pt2": -1.13, "Pt3": -1.2, "Sn1": 0.54, "Sn2": 0.35}, "mean_basin_volumes_Å3": {"La": 20.8, "Pd": 20.7, "Pt": 24.2, "Sn": 21.2}}, "ground_state": {"method": "r²SCAN", "program": "our DFT code", "energy_above_hull_meV_per_atom": 49, "magnetic_order": "none"}, "run_times": {"this_property": ["Our DFT code, r²SCAN single point with Bader charges (8 atoms, 605 k-points): 36 s on 4 vCPUs (AMD EPYC)."]}}